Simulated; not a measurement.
{"formula": "Ti3InN", "space_group": "Pm-3m", "property": "Bader charges", "method": {"name": "r²SCAN, with Bader's analysis of the density", "program": "our DFT code", "known_error": "In our tests on over 100 crystals, our DFT code's and VASP's mean charges of an element differed by 0.01 e in the median, and by about 0.3 e at most, in perchlorates, where our DFT code's match a calculation with all the electrons."}, "notes": ["A Bader charge is not an oxidation state: in a salt it's usually smaller, and in an alloy it also counts how the atoms share the space.", "Our own script averages the atoms' charges, and gives any maximum of the density on a bond between two like atoms of a non-metal or metalloid to those atoms.", "Electrons between the atoms, as in an electride, count as an atom's unless the density has a maximum there.", "The remaining notes are on the crystal's structure and ground state.", "A real form can lie above another if it is made at high pressure or temperature. DFT can also misrank two forms, as r²SCAN puts rutile above anatase, and hcp Co above bcc."], "caution": "The crystal's structure or ground state is in some doubt; see the notes after the results.", "values": {"mean_charges_e": {"Ti": 1.19, "In": -1.52, "N": -2.04}, "mean_basin_volumes_Å3": {"Ti": 11.5, "In": 27.0, "N": 12.0}}, "structure": {"cell": {"a": 4.194}, "sites": [["Ti", "3c", 0, 0.5, 0.5], ["In", "1a", 0, 0, 0], ["N", "1b", 0.5, 0.5, 0.5]], "relaxed_in": "r²SCAN", "starting_structure": "a calculated one from the Materials Project"}, "ground_state": {"method": "r²SCAN", "program": "our DFT code", "energy_above_hull_meV_per_atom": 28, "magnetic_order": "antiferromagnetic"}, "notes_on_the_results": {"notes": ["The remaining notes are on the crystal's structure and ground state.", "The crystal lies 28 meV per atom above another structure of this formula, one from OQMD in space group Cmcm.", "DFT often gives a metal weak moments that the real one lacks, so this one's may not be real.", "In its magnetic order, a distortion strains the crystal by up to 2.8% and shifts atoms by up to 0.02 Å, which is averaged out in the structure that is given."]}, "run_times": {"this_property": ["Our DFT code, r²SCAN single point with Bader charges (10 atoms, 864 k-points, spin-polarised): 24 s on 16 vCPUs (AMD EPYC)."]}}